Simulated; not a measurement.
{"film": "amorphous In–Ga oxide (In:Ga = 1:1)", "defect": "an oxygen vacancy", "series": "Oxygen vacancies in amorphous In–Ga oxide (In:Ga = 1:1), from site to site", "method": "Plane-wave PAW DFT in our DFT code, at the one k-point (¼, ¼, ¼) and at the film's own fixed lattice. r²SCAN found the structures, with the middle of a smooth cutoff at 330 eV in the searches and then at 540 eV. HSE06, DD-PBE0 and HISS are single points at those structures, at 510 eV. DD-PBE0 has 1/ε∞ = 0.275 of exact exchange, by the film's calculated ε∞, and HISS is a double range-separated hybrid. An even number of electrons was relaxed without spin, and then tested for a lower magnetic state in r²SCAN, but in the hybrids only at saddles with a narrow gap. \"HSE06, relaxed\" is no single point, but has each structure converged again in HSE06. At each charge DFT relaxed starting structures about the site, and for a full shell that stayed there a learned potential proposed more. The lowest form at the site was taken, which needn't be the lowest in the cell. Where hops were searched, it then settled, step by step, into any lower minimum that it reaches with its electrons kept, either over less than 0.2 eV or, if that minimum is no hop away, by a way no higher than its lowest hop. Values are for the settled form unless they say otherwise. A vacancy lies at that O site of the perfect film which is left over when all O are matched to those by the least movement, so it can move while trapped electrons stay on some of the same metals. An ionised one often settles at another site, and its main level then includes that move. Annealing, which wasn't done, would let an ionised one find lower sites and the glass close up further about it, and so raise its levels. A formation energy has the Fermi level at the conduction edge, counts O from ½O₂ and H from ½H₂ at rest, and has Kumagai and Oba's correction for a charge's images. A level (q/q′) is the Fermi level at which those charges tie. Levels are counted from the same method's conduction edge in the perfect cell, with its atoms at rest, so a negative one is in the gap and a positive one in the band. That edge is at Γ, from a 2×2×2 mesh. Electrons that spread over more than a quarter of the atoms are the band's, and give no value. Atoms' shares and charges, lengths and harmonic wavenumbers are r²SCAN's. A free energy adds the ideal gas and three modes for each atom that comes or goes, and no other change in the film's vibrations or edges. To see whether the glass itself had relaxed, each full shell's form was undone, with any missing O put back in the best of up to 25 holes. A form one hop away wasn't, and may include such a gain. It's the end of one of the lowest few hops, and others may end lower. In, Ga and Zn count as bonded to O within 2.65, 2.35 and 2.5 Å, and to H within 2.45, 2.2 and 2.25. A bond to O is broken or made if it passes that by 0.15 Å on both sides. Coordinates are in Å from the O, the vacant site, the H or the middle of two H.", "film's_making": "The film is modelled by 8 cubic, periodic and stoichiometric cells of 180 atoms, with no surface and no hydrogen of their own. A learned potential cooled each from a melt, at 10 K/ps from 1,900 to 700 K, at no pressure. r²SCAN relaxed the cells to zero pressure, though a cube keeps a shear stress of about 1 GPa, and aged them: it put a vacancy (neutral, and +2) or a proton at each O, or a hydride beside each metal atom, relaxed, undid that and relaxed again, and kept any form that was over 0.04 eV lower with no O–O or metal–metal bond. A wider search can still find lower ones. A sputtered or ALD film isn't made so, and its structure may differ.", "known_errors": "At 34 sites r²SCAN's search was repeated with twice the effort and another seed. Of their 60 forms, 49 kept their energy within 0.05 eV. Seven came out lower, by up to 0.4 eV (about 30% of r²SCAN's gap), and four higher, by up to 0.75. Forms in five compositions were relaxed again in cells eight times as large, in r²SCAN at the lower cutoff and with no new search. Some bare vacancies then gave their electrons to the band, and fell by 0.4 to 1.5 eV (30% of r²SCAN's gap or more), so the small cell can hold forms that a film wouldn't. They were all three neutral ones whose filled level lay within 0.3 eV of the conduction edge, three of 13 from there to 0.7, and seven of nine at +1 within 0.6, but none of 13 deeper forms. With electrons kept at the defect, 39 levels moved by 0.05 eV (root mean square; 4% of that gap), and 81 formation energies by 0.06, but 20 others, in which more than five atoms move over 0.5 Å, by 0.18 (15%). At the same structures, 16 r²SCAN levels differed in VASP by 0.04 eV, and 40 formation energies by 0.07 (root mean squares; 3 and 5% of the gap). From each method's conduction edge, 29 levels lay on average 0.57 eV higher in r²SCAN than in the RPA with G₀W₀'s edge, and 0.40 higher in HSE06 (19 and 14% of G₀W₀'s gap). DD-PBE0's and HISS's differed from the RPA's by 2 and 5% of it (root mean squares), though their gaps are 17% wider. Where the ionised vacancy barely stays at its site, how far it settles depends on the search. ", "lab_check": "We found no measured thermodynamic level or formation energy of this defect in an amorphous film, so those and their trends with composition are unchecked. In crystalline ZnO, each method makes the vacancy deep, with no stable +1 charge, as is observed. Its filled level's depth there was 32% (1.0 eV) less than its absorption peak's energy in HSE06, which misses our bar of 0.8 eV, and 9 to 11% less in DD-PBE0 and HISS. With no bar set, 53 neutral vacancies' filled levels in amorphous InGaZnO₄ were compared with the mean optical depths of states in two sorts of transistor, which were put down to vacancies only by comparison with DFT. On average HSE06's were 17 and 31% too shallow, DD-PBE0's 36 and 13% too deep, and HISS's within 15%. HSE06's gap of amorphous InGaZnO₄ is 21% under measured ones, and DD-PBE0's and HISS's are 8 to 9% over.", "cell": {"atoms": "In36 Ga36 O108", "side_Å": 13.2, "film's_density_g/cm³": 6.02}, "site": "cell 3, site 149 (InGa3), an O that was chosen at random, apart from its cell's others", "that_O_in_the_perfect_film": {"its_metals_(and_how_many_O_each_has)": "Ga at 1.89 Å (5 O), Ga at 1.92 Å (4 O), In at 2.16 Å (6 O), Ga at 2.20 Å (5 O)", "Bader_charge_e": -1.34, "electron's_potential_energy_over_the_mean_at_O_eV": -0.31, "atoms_within_3.5_Å_xyz": "O 0.00 0.00 0.00; Ga 0.97 -0.87 1.37; Ga -1.59 1.03 0.28; In 0.39 1.38 -1.61; Ga -0.32 -1.84 -1.16; O -0.12 -0.65 -2.55; O 0.81 -2.53 0.18; O -1.78 1.32 -1.53; O -0.82 2.35 1.29; O -0.45 -1.67 2.26; O 1.22 0.69 2.49; O 1.82 2.32 -0.15; Ga 0.99 2.31 1.59; O -1.91 -2.31 -0.34; O 2.81 -0.88 0.88; O -2.98 0.16 1.07"}, "cell's_gap_eV": {"r²SCAN": 1.75, "HSE06": 2.8, "DD-PBE0": 3.75, "HISS": 3.79, "HSE06, relaxed": 2.83}, "calculated_static_permittivity_in_the_correction": 12.9, "charges": [{"charge": "+2", "starting_structures": "28", "has_settled_at_another_O_site": {"its_metals_(and_how_many_O_each_has)": "Ga at 1.83 Å (4 O), Ga at 1.83 Å (4 O), In at 2.27 Å (6 O)", "Bader_charge_e": -1.3, "electron's_potential_energy_over_the_mean_at_O_eV": 0.11}, "from_the_chosen_site_Å": 2.8, "film's_change": {"furthest_move": "O by 1.50 Å", "move_over_0.5_Å": "7 O, 2 Ga and 1 In", "bonds_broken": "7 In–O and 1 Ga–O", "bonds_made": "5 In–O and 3 Ga–O"}, "atoms_within_3.5_Å_xyz": "O 0.69 -1.12 -0.73; Ga -1.10 -0.98 -1.01; O -2.04 0.57 -0.58; Ga 2.20 -0.54 0.24; In -1.29 2.02 0.81; O 0.21 1.41 2.18; O 0.11 2.63 -0.73; O 1.40 -1.88 1.55; O -1.46 -0.97 2.30; O -1.99 -2.36 -0.21; In 1.17 -0.88 -2.78; O 2.78 0.86 1.28; O -1.03 -1.02 -2.83; O 2.82 0.10 -1.54; In -0.87 -2.84 1.64; Ga -0.39 0.14 3.40", "formation_energy_eV": {"r²SCAN": 2.65, "HSE06": 2.57, "DD-PBE0": 3.37, "HISS": 3.39, "HSE06, relaxed": 2.66}, "of_which_the_images'_correction_in_r²SCAN_eV": 0.34, "a_lower_form_one_hop_away": {"hop": "the vacancy moves", "barrier_in_r²SCAN_eV": 0.69, "formation_energy_eV": {"r²SCAN": 2.13, "HSE06": 2.25, "DD-PBE0": 3.09, "HISS": 3.35, "HSE06, relaxed": 2.33}}, "formation_energy_at_the_chosen_site,_before_it_settles_eV": {"r²SCAN": 3.03, "HSE06": 3.09, "DD-PBE0": 3.92, "HISS": 4.06, "HSE06, relaxed": 3.17}}, {"charge": "+1", "starting_structures": "7, of which 7 gave electrons to the conduction band", "no_form": "r²SCAN found none here, and the hybrids weren't tried."}, {"charge": "0", "starting_structures": "39, of which 12 gave electrons to the conduction band", "trapped_electrons": {"of_the_highest_filled_level": "In with 4 O has 21% (and gains 0.65 e), Ga with 4 O has 17% (and gains 0.51 e)", "closest_of_those_metals": "In–Ga at 2.65 Å, against 3.78 in the perfect film"}, "film's_change": {"furthest_move": "O by 0.88 Å", "move_over_0.5_Å": "2 O, 1 In and 2 Ga", "bonds_broken": "2 In–O and 1 Ga–O", "bonds_made": "1 In–O and 3 Ga–O"}, "atoms_within_3.5_Å_xyz": "In 0.60 0.70 -1.12; Ga 0.88 -0.74 1.08; O -1.51 1.11 -1.42; O -0.56 -1.54 1.97; Ga -1.96 1.78 0.18; O -0.18 -0.90 -2.51; O 0.61 -2.62 0.02; Ga -0.55 -2.27 -1.39; O -0.75 2.37 1.40; O 1.27 0.64 2.49; O 1.86 2.37 -0.01; Ga 1.06 2.30 1.71; O 2.73 -1.14 0.96; O -3.03 0.37 0.91; O -2.08 -2.39 -0.43; In -1.92 -0.36 2.86", "trapped_electrons'_Kohn–Sham_level_eV": {"r²SCAN": -0.92, "HSE06": -1.55, "DD-PBE0": -2.4, "HISS": -2.15, "HSE06, relaxed": -1.62}, "formation_energy_eV": {"r²SCAN": 3.59, "HSE06": 3.31, "DD-PBE0": 3.36, "HISS": 3.66, "HSE06, relaxed": 3.33}, "a_lower_form_one_hop_away": {"hop": "the vacancy moves", "barrier_in_r²SCAN_eV": 2.2, "formation_energy_eV": {"r²SCAN": 3.51, "HSE06": 3.37, "DD-PBE0": 3.44, "HISS": 3.89, "HSE06, relaxed": 3.37}}}], "level_(+2/0)_from_the_conduction_edge_eV": {"r²SCAN": 0.47, "HSE06": 0.37, "DD-PBE0": -0.01, "HISS": 0.13, "HSE06, relaxed": 0.33}, "that_level_with_the_lower_forms_one_hop_away_eV": {"r²SCAN": 0.69, "HSE06": 0.56, "DD-PBE0": 0.18, "HISS": 0.27, "HSE06, relaxed": 0.52}, "stable_charge_at_the_conduction_edge,_before_any_hop": {"r²SCAN": "+2", "HSE06": "+2", "DD-PBE0": "0", "HISS": "+2", "HSE06, relaxed": "+2"}, "those_methods_agree_on_it": false, "levels_with_every_charge_at_the_chosen_site_eV": {"(+2/0)": {"r²SCAN": 0.28, "HSE06": 0.11, "DD-PBE0": -0.28, "HISS": -0.2, "HSE06, relaxed": 0.08}}, "notes": ["At charge 0, the film doesn't go back once the defect is undone, but in r²SCAN stays 0.11 eV over where it began.", "In DD-PBE0, the other charge is the stable one after that hop."], "note_on_the_runs": "A run of rough relaxations has up to four, with the time of all and the steps of the longest.", "run_times": ["rough r²SCAN relaxations of a search, in our DFT code, 36 runs (179 to 180 atoms): 62 to 831 s each on 8 vCPUs (AMD EPYC, Intel Xeon).", "relaxations with a learned potential, and not DFT, 2 runs (179 atoms): 8 s each on one shared H100.", "r²SCAN relaxation and single point, in our DFT code, 4 runs (179 to 180 atoms): 298 to 428 s each on 8 vCPUs (AMD EPYC, Intel Xeon).", "single points in HSE06, DD-PBE0, HISS, with the search for lower states, in our DFT code (179 atoms): 44 s on one H100.", "HSE06 relaxation and single point, in our DFT code (179 atoms): 23 s on one H100.", "rough r²SCAN relaxations of a search, in our DFT code, 11 runs (179 to 180 atoms): 270 to 1,416 s each on 4 vCPUs (AMD EPYC, Intel Xeon).", "single points in HSE06, DD-PBE0, HISS, with the search for lower states, in our DFT code, 3 runs (179 to 180 atoms): 44 to 49 s each on one H200.", "HSE06 relaxation and single point, in our DFT code, 3 runs (179 to 180 atoms): 21 to 23 s each on one H200.", "the molecule O₂ in each method, in our DFT code (2 atoms): 256 s on 8 vCPUs (AMD EPYC).", "r²SCAN force constants by finite differences, in our DFT code (180 atoms): 281 s on 8 vCPUs (AMD EPYC).", "r²SCAN relaxation and single point, in our DFT code (180 atoms): 14 s on one H200.", "single points in r²SCAN, HSE06, DD-PBE0, HISS, with the search for lower states, in our DFT code (180 atoms): 140 s on one H200.", "single points in HSE06, with the search for lower states, in our DFT code (180 atoms): 39 s on one H200."]}